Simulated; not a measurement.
{"material": "Fd-3m LaRu₂(111) on P-62m Pd₂Si(11-21)", "family": "joints between two conductors", "design": {"substrate": "Pd2Si", "film": "LaRu2", "fit": 1}, "method": "One abrupt interface between two stoichiometric slabs in vacuum, at 0 K, with the film strained to the substrate. Indices are on the axes of each space group's standard setting. Each crystal was relaxed beforehand in r²SCAN+rVV10 in VASP. The learned potential PET-MAD ranked its faces and endings, and with D3 chose the arrangement, and but for magnetic metals and some other magnets set the film's thinning and inner displacements and each slab's far face, which DFT holds as they are. r²SCAN+rVV10 in our DFT code (PAW, 480 eV, dipole correction) relaxed up to 6 Å on each side of the interface, and the same atoms of each slab alone, for up to three pairs of endings. The values are those of the pair with the highest work of separation less the cost of its two cuts, which is the potential's less what the bare slabs gain in DFT.", "check_against_measurements": {"summary": "The works were compared with published values for 30 pairs. The 6 pairs of solid elements, whose values rest on estimated surface energies, were 0.27 J/m² off (root mean square), but the 24 of a metal on a carbide, nitride or boride, mostly measured as liquid drops and then raised by 28% (the median by which the solid metals' calculated surface energies exceed their liquids' measured surface tensions), were 1.3 J/m² too high on average, and their differences hardly beat predicting none (1.15 against 1.26 J/m²). The work functions of 41 faces, nearly all of elements, were 0.31 eV off, and 0.11 eV too low on average. Works between other compounds, and the distance, are unchecked. About a fifth of the library was added after this comparison: most of its magnets, ordered alloys and semimetals, every crystal of over 24 atoms, and those with Pr, Nd or a noble gas.", "properties": {"work of separation": {"bar": "missed, with an error in a change of 1.18 J/m², against a bar of 0.45 and 1.44 for predicting no change", "least_change_taken_as_resolved": "1.45 J/m²"}, "contact potential": {"bar": "missed, with an error in a change of 0.41 eV, against a bar of 0.30 and 0.82 for predicting no change", "least_change_taken_as_resolved": "0.45 eV"}}}, "warnings": ["Nothing tests how far the two crystals would react in time, or whether this interface could be grown. Other faces, endings or oxygen contents can give very different values."], "caution": "Some of these results are doubtful; see the notes after them.", "substrate": {"formula": "Pd2Si", "space_group": "P-62m", "lattice_lengths_A": [6.466, 6.466, 3.492], "face": "(11-21)", "cells_in_the_ending": 1, "outer_planes_before_relaxing": "Pd₂Si₂, Pd₃ at 0.6 Å, PdSi at 1.2 Å, Pd₂Si₂ at 2.5 Å", "on_the_relaxed_bare_face": "each element's outermost atom lies at a depth of 0.0 Å for Pd and 0.0 Å for Si", "bare_work_function_eV": 5.09}, "film": {"formula": "LaRu2", "space_group": "Fd-3m", "lattice_lengths_A": [7.657, 7.657, 7.657], "face": "(111)", "cells_in_the_ending": 1, "outer_planes_before_relaxing": "Ru, La at 0.6 Å, Ru₃ at 2.2 Å", "on_the_relaxed_bare_face": "each element's outermost atom lies at a depth of 0.0 Å for La and 0.0 Å for Ru", "note": "The lattice lengths are the unstrained crystal's, and the bare levels the strained film's.", "bare_work_function_eV": 2.86}, "fit": "4 cells of LaRu₂(111) on 2 of Pd₂Si(11-21), with [1-21] along [11-2-6], in 106.6 Å² and 162 atoms; the film is strained by +3.4% and +1.5% in the plane and −3.5% along its normal", "values": {"work_of_separation_J_per_m2": 2.77, "shortest_distance_across_A": 2.38, "contact_potential_eV": -2.22}, "standard_errors": {}, "definitions": {"work_of_separation_J_per_m2": "The energy to part the interface into two relaxed slabs, with the film still strained.", "shortest_distance_across_A": "The shortest distance between an atom of the substrate and one of the film.", "contact_potential_eV": "The film's work function less the substrate's, on the bare faces that join."}, "search": ["the learned potential PET-MAD, with D3's dispersion, relaxed 32 placings of 2 pairs of endings, and has a work of separation of 3.15 J/m² for this one", "Pd₂Si ends, before relaxing and in one cell of its face, in Pd₂Si₂, Pd₃ at 0.6 Å, PdSi at 1.2 Å, Pd₂Si₂ at 2.5 Å", "LaRu₂ ends, before relaxing and in one cell of its face, in Ru, La at 0.6 Å, Ru₃ at 2.2 Å"], "other_endings": ["in the same DFT with LaRu₂ ending in La, Ru₃ at 1.7 Å, which ranks 0.29 J/m² behind: contact potential −2.95 eV and work of separation 2.49 J/m², with a bare work function of 2.14 eV for LaRu₂ and Ru–Si nearest across (its joined cell's furthest atom, of Ru, moved 1.81 Å; less sure, for a rearranged joined cell and the start of a reaction or of mixing)"], "bonding": "shortest distance across 2.38 Å (Ru–Si, the film's atom first); contacts within 1.17 times their covalent radii and 0.7 Å of both atoms' shortest: Ru–Si 8.4 per nm² at 2.38–2.52 Å, Ru–Pd 9.4 per nm² at 2.71–3.06 Å, La–Pd 13.1 per nm² at 2.74–3.71 Å, La–Si 2.8 per nm² at 3.13–3.18 Å", "structure": {"cell_A": [[-6.163, 7.252, 0.0], [-8.534, -7.252, 0.0], [0.0, 0.0, 38.4]], "symbols": "Si Pd Pd Pd Pd Pd Pd Si Si Si Pd Pd Pd Pd Pd Pd Si Si Si Pd Pd Pd Pd Pd Pd Si Si Si Pd Pd Pd Pd Pd Pd Si Si Si Pd Pd Pd Pd Pd Pd Si Si Si Pd Pd Pd Pd Pd Pd Si Si Si Pd Pd Pd Pd Pd Pd Si Si Si Pd Pd Pd Pd Pd Pd Si Si Si Pd Pd Pd Pd Pd Pd Si Si Si Pd Pd Pd Pd Pd Pd Si Si La Ru Ru Ru La Ru La Ru Ru Ru La Ru La Ru Ru Ru La Ru La Ru Ru Ru La Ru La Ru Ru Ru La Ru La Ru Ru Ru La Ru La Ru Ru Ru La Ru La Ru Ru Ru La Ru La Ru Ru Ru La Ru La Ru Ru Ru La Ru La Ru Ru Ru La Ru La Ru Ru Ru La Ru", "substrate_atoms": 90, "positions_from_the_learned_potential_A": [[-14.1, -0.7, 7.14], [-12.59, -2.48, 7.12], [-10.81, -4.56, 7.62], [-6.86, 1.67, 7.56], [-9.07, -0.2, 7.56], [-7.85, -2.75, 8.12], [-4.55, 0.05, 8.12], [-10.41, -2.11, 8.05], [-4.75, 2.69, 8.05], [-9.72, -5.84, 9.31], [-14.32, -0.44, 9.54], [-3.99, 4.68, 9.9], [-9.81, -3.45, 9.98], [-3.53, 1.87, 9.98], [-9.7, -0.69, 10.3], [-6.29, 2.21, 10.3], [-12.21, -0.03, 10.6], [-6.53, 4.8, 10.6], [-11.38, -3.9, 11.76], [-1.25, 1.47, 11.79], [-14.16, -0.64, 12.26], [-11.45, -1.53, 12.31], [-5.18, 3.81, 12.31], [-3.95, 1.24, 12.68], [-9.13, -3.13, 12.71], [-6.48, 1.88, 12.86], [-9.34, -0.53, 12.86], [-13.05, -1.91, 14.15], [-2.96, 3.43, 14.11], [-9.68, -5.88, 14.76], [-5.76, 0.43, 14.62], [-8.08, -1.38, 14.69], [-5.68, 3.24, 15.08], [-10.83, -1.17, 15.01], [-9.46, -3.4, 15.39], [-3.59, 1.28, 15.23], [-7.34, 0.1, 16.45], [-13.02, -1.76, 16.64], [-2.99, 3.12, 16.78], [-8.64, -4.93, 17.29], [-2.48, 0.19, 17.19], [-8.46, -2.21, 17.38], [-5.09, 0.99, 17.31], [-10.81, -1.75, 17.45], [-5.34, 3.44, 17.65], [-6.75, -0.7, 7.14], [-5.24, -2.48, 7.12], [-9.63, 2.7, 7.62], [-8.04, -5.58, 7.56], [-1.72, -0.2, 7.56], [-6.66, 4.5, 8.12], [-11.9, 0.05, 8.12], [-3.07, -2.11, 8.05], [-5.94, -4.57, 8.05], [-8.54, 1.41, 9.31], [-6.97, -0.44, 9.54], [-5.17, -2.57, 9.9], [-8.62, 3.8, 9.98], [-10.88, 1.87, 9.98], [-2.35, -0.69, 10.3], [-7.48, -5.04, 10.3], [-4.87, -0.03, 10.6], [-7.72, -2.45, 10.6], [-10.19, 3.35, 11.76], [-8.6, 1.47, 11.79], [-6.81, -0.64, 12.26], [-4.11, -1.53, 12.31], [-6.37, -3.45, 12.31], [-11.33, 1.25, 12.74], [-7.97, 4.08, 12.74], [-7.68, -5.42, 12.92], [-2.0, -0.54, 12.86], [-5.75, -1.98, 14.18], [-10.35, 3.44, 14.25], [-8.41, 1.44, 14.64], [-13.12, 0.48, 14.88], [-6.81, 5.85, 14.61], [-7.23, -3.97, 14.84], [-3.43, -1.15, 14.93], [-8.12, 3.86, 15.26], [-10.86, 1.3, 15.24], [-0.06, 0.04, 16.72], [-5.82, -1.74, 16.62], [-9.68, 4.14, 17.05], [-7.49, 2.34, 17.2], [-9.65, 0.39, 17.09], [-7.08, 5.1, 17.18], [-5.75, -4.67, 16.89], [-4.2, -1.05, 18.44], [-7.74, -3.68, 19.24], [-9.7, 2.48, 31.28], [-8.74, -0.65, 29.84], [-6.74, 1.05, 29.84], [-11.26, 0.03, 29.72], [-9.06, 1.77, 28.1], [-6.95, -0.71, 27.74], [-10.15, -1.27, 27.08], [-5.51, -0.3, 25.52], [-7.6, -2.08, 25.49], [-8.03, 0.55, 25.49], [-10.25, -1.17, 23.81], [-9.1, 1.77, 23.54], [-7.03, -0.6, 22.83], [-11.75, -1.67, 21.25], [-9.78, 0.64, 21.11], [-9.1, -2.81, 21.23], [-7.12, -0.43, 19.49], [-9.98, -1.28, 19.61], [-5.43, 6.11, 31.28], [-4.48, 2.98, 29.84], [-11.0, -2.58, 29.84], [-7.0, 3.66, 29.72], [-4.79, 5.4, 28.1], [-2.69, 2.92, 27.74], [-5.88, 2.36, 27.08], [-9.78, -3.92, 25.52], [-3.33, 1.55, 25.49], [-3.76, 4.17, 25.49], [-5.95, 2.46, 23.87], [-4.8, 5.4, 23.56], [-2.71, 2.93, 22.83], [-7.68, 2.05, 21.4], [-5.2, 4.04, 21.26], [-4.67, 0.92, 21.27], [-2.61, 2.67, 19.47], [-5.84, 2.33, 19.72], [-8.75, -2.96, 31.28], [-7.8, -6.09, 29.84], [-5.79, -4.39, 29.84], [-1.78, 1.85, 29.72], [-8.11, -3.67, 28.1], [-12.17, 1.11, 27.74], [-0.67, 0.55, 27.08], [-10.73, 1.52, 25.52], [-12.81, -0.27, 25.49], [-7.08, -4.89, 25.49], [-0.7, 0.59, 23.79], [-8.12, -3.63, 23.52], [-12.35, 1.19, 22.62], [-2.28, 0.12, 21.12], [-8.6, -5.27, 20.96], [-5.77, 6.39, 21.1], [-12.33, 0.72, 19.0], [-0.59, 0.18, 19.21], [-4.48, 0.67, 31.28], [-3.53, -2.46, 29.84], [-1.52, -0.76, 29.84], [-6.05, -1.78, 29.72], [-3.84, -0.04, 28.1], [-7.9, 4.73, 27.74], [-4.93, -3.08, 27.08], [-6.46, 5.14, 25.52], [-8.55, 3.36, 25.49], [-2.81, -1.27, 25.49], [-4.97, -3.04, 23.84], [-3.88, -0.03, 23.52], [-8.04, 4.87, 22.77], [-6.58, -3.27, 21.39], [-4.47, -1.5, 20.92], [-10.35, 2.95, 20.95], [-8.11, 4.41, 19.59], [-5.35, -3.16, 19.1]], "relaxed_positions_A": [[-14.1, -0.7, 7.14], [-12.59, -2.48, 7.12], [-10.81, -4.56, 7.62], [-6.86, 1.67, 7.56], [-9.07, -0.2, 7.56], [-7.85, -2.75, 8.12], [-4.55, 0.05, 8.12], [-10.41, -2.11, 8.05], [-4.75, 2.69, 8.05], [-9.72, -5.84, 9.31], [-14.32, -0.44, 9.54], [-3.99, 4.68, 9.9], [-9.81, -3.45, 9.98], [-3.53, 1.87, 9.98], [-9.7, -0.69, 10.3], [-6.29, 2.21, 10.3], [-12.21, -0.03, 10.6], [-6.53, 4.8, 10.6], [-11.38, -3.9, 11.76], [-1.25, 1.47, 11.79], [-14.16, -0.64, 12.26], [-11.45, -1.53, 12.31], [-5.18, 3.81, 12.31], [-3.95, 1.25, 12.68], [-9.13, -3.12, 12.7], [-6.48, 1.88, 12.86], [-9.34, -0.54, 12.84], [-13.07, -1.91, 14.16], [-2.97, 3.43, 14.12], [-9.65, -5.82, 14.83], [-5.75, 0.43, 14.64], [-8.09, -1.36, 14.69], [-5.74, 3.28, 15.04], [-10.83, -1.19, 15.0], [-9.45, -3.37, 15.4], [-3.57, 1.27, 15.23], [-7.34, 0.12, 16.47], [-13.04, -1.77, 16.65], [-2.98, 3.12, 16.8], [-8.57, -4.85, 17.31], [-2.5, 0.23, 17.22], [-8.48, -2.14, 17.39], [-5.12, 0.97, 17.33], [-10.83, -1.73, 17.42], [-5.35, 3.44, 17.66], [-6.75, -0.7, 7.14], [-5.24, -2.48, 7.12], [-9.63, 2.7, 7.62], [-8.04, -5.58, 7.56], [-1.72, -0.2, 7.56], [-6.66, 4.5, 8.12], [-11.9, 0.05, 8.12], [-3.07, -2.11, 8.05], [-5.94, -4.57, 8.05], [-8.54, 1.41, 9.31], [-6.97, -0.44, 9.54], [-5.17, -2.57, 9.9], [-8.62, 3.8, 9.98], [-10.88, 1.87, 9.98], [-2.35, -0.69, 10.3], [-7.48, -5.04, 10.3], [-4.87, -0.03, 10.6], [-7.72, -2.45, 10.6], [-10.19, 3.35, 11.76], [-8.6, 1.47, 11.79], [-6.81, -0.64, 12.26], [-4.11, -1.53, 12.31], [-6.37, -3.45, 12.31], [-11.35, 1.26, 12.7], [-7.97, 4.08, 12.77], [-7.7, -5.4, 12.93], [-2.01, -0.52, 12.87], [-5.76, -1.97, 14.18], [-10.36, 3.44, 14.26], [-8.37, 1.48, 14.63], [-13.1, 0.49, 14.87], [-6.83, 5.9, 14.63], [-7.23, -3.95, 14.85], [-3.44, -1.17, 14.96], [-8.14, 3.9, 15.28], [-10.78, 1.24, 15.11], [-0.02, 0.11, 16.72], [-5.83, -1.77, 16.62], [-9.68, 4.13, 17.1], [-7.48, 2.37, 17.16], [-9.67, 0.42, 17.07], [-7.11, 5.17, 17.22], [-5.65, -4.77, 16.8], [-4.18, -1.07, 18.44], [-7.78, -3.65, 19.29], [-9.6, 2.39, 31.28], [-8.65, -0.74, 29.84], [-6.64, 0.96, 29.83], [-11.16, -0.05, 29.72], [-8.96, 1.68, 28.1], [-6.85, -0.79, 27.73], [-10.05, -1.36, 27.07], [-5.41, -0.38, 25.52], [-7.5, -2.17, 25.49], [-7.93, 0.46, 25.49], [-10.2, -1.25, 23.88], [-9.14, 1.72, 23.55], [-6.99, -0.62, 22.87], [-11.69, -1.7, 21.28], [-9.7, 0.59, 21.19], [-9.03, -2.78, 21.26], [-7.1, -0.45, 19.54], [-10.0, -1.25, 19.6], [-5.33, 6.02, 31.28], [-4.38, 2.89, 29.84], [-10.9, -2.66, 29.83], [-6.9, 3.57, 29.72], [-4.69, 5.31, 28.1], [-2.59, 2.83, 27.73], [-5.78, 2.27, 27.07], [-9.68, -4.01, 25.52], [-3.23, 1.46, 25.49], [-3.66, 4.09, 25.49], [-5.89, 2.38, 23.91], [-4.81, 5.32, 23.58], [-2.68, 2.89, 22.85], [-7.57, 2.04, 21.42], [-5.13, 4.09, 21.25], [-4.56, 0.86, 21.25], [-2.54, 2.73, 19.49], [-5.8, 2.3, 19.73], [-8.65, -3.04, 31.28], [-7.7, -6.18, 29.84], [-5.69, -4.48, 29.83], [-1.68, 1.76, 29.72], [-8.01, -3.75, 28.1], [-12.07, 1.02, 27.73], [-0.57, 0.46, 27.07], [-10.63, 1.43, 25.52], [-12.71, -0.35, 25.49], [-6.98, -4.98, 25.49], [-0.69, 0.5, 23.85], [-8.11, -3.68, 23.48], [-12.33, 1.1, 22.73], [-2.19, 0.15, 21.06], [-8.55, -5.28, 21.04], [-5.82, 6.37, 21.14], [-12.28, 0.8, 19.09], [-0.5, 0.19, 19.17], [-4.38, 0.58, 31.28], [-3.43, -2.55, 29.84], [-1.42, -0.85, 29.83], [-5.95, -1.87, 29.72], [-3.75, -0.13, 28.1], [-7.8, 4.64, 27.73], [-4.83, -3.17, 27.07], [-6.36, 5.05, 25.52], [-8.45, 3.27, 25.49], [-2.71, -1.35, 25.49], [-4.96, -3.1, 23.92], [-3.86, -0.06, 23.49], [-8.05, 4.79, 22.84], [-6.48, -3.32, 21.37], [-4.42, -1.58, 20.87], [-10.32, 2.9, 21.07], [-8.08, 4.35, 19.64], [-5.4, -3.2, 19.05]], "largest_force_eV_per_A": 0.094}, "notes_on_the_results": {"warnings": ["The joined cell has rearranged, moving an atom of Si in Pd₂Si by 2.1 Å, and another search could end elsewhere.", "The crystals have begun to react or mix, and the values include that. These atoms have lost at least half of their shortest bonds to their own crystal, and are bonded to the other: 1 Si of Pd₂Si (from Pd to Ru)."]}, "run_times": ["structure search with the learned potential PET-MAD and D3 (162 atoms): 406 s on 16 vCPUs (Intel Xeon).", "r²SCAN+rVV10 relaxation of a slab in our DFT code, 3 runs (90 to 162 atoms): 88 to 1,146 s each on 16 vCPUs (AMD EPYC, Intel Xeon).", "r²SCAN+rVV10 single point of a slab in our DFT code, 2 runs (162 atoms): 223 to 446 s each on 60 vCPUs (Intel Xeon).", "r²SCAN+rVV10 single point of a slab in our DFT code (90 atoms): 79 s on 16 vCPUs (AMD EPYC).", "r²SCAN+rVV10 relaxation of a slab in our DFT code, 2 runs (72 atoms): 986 to 2,281 s each on 16 vCPUs (AMD EPYC, Intel Xeon).", "r²SCAN+rVV10 single point of a slab in our DFT code, 2 runs (72 atoms): 668 to 775 s each on 16 vCPUs (Intel Xeon)."]}